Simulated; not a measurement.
{"formula": "KTl2InBr4", "space_group": "P2/m", "property": "effective masses", "method": {"name": "r²SCAN+rVV10 without spin–orbit coupling or phonons, as the bare bands' conductivity masses, averaged over each edge's carriers at 300 K", "program": "The DFT code and BoltzTraP2 26.3.1", "known_error": "Without spin–orbit coupling, masses in compounds of Tl, Pb, Bi, Po or At can be far off, and in our tests on two lead chalcogenides were about four times the measured ones or more."}, "notes": ["A carrier's mass is the harmonic mean over directions.", "The distance to the next band is the least at one k-point, among the states within 0.1 eV of the edge.", "Spin–orbit coupling on its heavy atoms can change the masses markedly.", "Coordinates of k are in the reciprocal axes of the conventional cell.", "The remaining notes are on the crystal's structure and ground state.", "Without spin–orbit coupling, the gap in r²SCAN+rVV10 of a halide of Tl or Pb is typically about 10% too narrow.", "With spin–orbit coupling a gap in r²SCAN+rVV10 is usually too narrow, so it needn't be nearer the real one than the gap without."], "values": {"electron_mass_mₑ": 0.35, "electron_masses_by_direction_mₑ": {"along b": 0.26, "along [101]": 0.28, "along [10−1]": 0.84}, "electron_density_of_states_mass_mₑ": 0.49, "effective_density_of_conduction_states_at_300_K_per_cm3": 8.6e+18, "conduction_bottom_at": "zone-boundary point k = (0.5, 0.5, −0.5)", "distance_to_the_next_conduction_band_eV": 0.25, "hole_mass_mₑ": 0.37, "hole_masses_by_direction_mₑ": {"at 7° from the normal to the bc plane": 0.36, "across that direction": 0.37}, "hole_density_of_states_mass_mₑ": 0.52, "effective_density_of_valence_states_at_300_K_per_cm3": 9.4e+18, "valence_top_at": "zone-boundary point k = (0.5, 0.5, −0.5)", "distance_to_the_next_valence_band_eV": 1.72}, "structure": {"cell": {"a": 8.051, "b": 4.635, "c": 8.071, "beta": 109.27}, "sites": [["K", "1a", 0, 0, 0], ["Tl", "1e", 0.5, 0.5, 0], ["Tl", "1g", 0.5, 0, 0.5], ["In", "1f", 0, 0.5, 0.5], ["Br", "2m", 0.2455, 0, 0.7512], ["Br", "2n", 0.2441, 0.5, 0.2459]], "relaxed_in": "r²SCAN+rVV10", "starting_structure": "a calculated one from the Alexandria database"}, "ground_state": {"method": "r²SCAN+rVV10", "program": "dft", "energy_above_hull_meV_per_atom": 36, "magnetic_order": "none"}, "run_times": {"this_property": ["r²SCAN+rVV10 single point with band energies, 6 runs (8 atoms, 32 k-points): from 6 s (bands at 258 k-points) to 12 s (bands at 63 k-points) on 16 vCPUs (Intel Xeon), summing to 56 s.", "BoltzTraP2, band interpolation and Boltzmann transport (8 atoms, 3 bands, 647 irreducible k-points): 32 s on 4 vCPUs (AMD EPYC).", "Together these used 17 vCPU-minutes."]}}